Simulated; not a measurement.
{"formula": "Fe13Co3", "space_group": "P4/mmm", "property": "electric field gradients and quadrupole couplings", "method": {"name": "r²SCAN", "program": "dft", "known_error": "In our tests on 74 crystals, none a known magnet or with a U, 83 quadrupole couplings lay typically 10% from the measured ones, but small ones can be far off, and in four salts with nearly degenerate d orbitals Fe's Mössbauer splittings were mostly 1.6 to 3 times too large."}, "notes": ["The gradients are for atoms at rest. Vzz is the tensor's principal value of largest size. A coupling is the size of eQVzz/h, for the isotope's tabulated quadrupole moment Q (Stone, IAEA, INDC(NDS)-0833, 2021). A site's number counts its element's sites in the structure's order.", "The gradients are those of the magnetic state, whose order, uneven filling of the orbitals or slight distortion can give a site a gradient or an asymmetry that the structure's symmetry forbids. Where it makes a site's atoms differ, the largest is given. An NQR line leaves out the hyperfine field of that order, which would split it.", "The remaining notes are on the crystal's structure and ground state.", "r²SCAN puts the magnetic metals Cr, Fe and Co too low in energy beside many of their compounds, so one that has been made can seem unstable, most of all where that element is among its competing phases.", "r²SCAN can give a metal moments that are too large, or that the real one lacks, and can choose the wrong order."], "caution": "Some of these results are doubtful; see the notes after them.", "structure": {"cell": {"a": 5.689, "c": 5.687}, "sites": [["Fe", "1a", 0, 0, 0], ["Fe", "2e", 0, 0.5, 0.5], ["Fe", "2f", 0, 0.5, 0], ["Fe", "8r", 0.2514, 0.2514, 0.2519], ["Co", "1b", 0, 0, 0.5], ["Co", "1c", 0.5, 0.5, 0], ["Co", "1d", 0.5, 0.5, 0.5]], "relaxed_in": "r²SCAN", "starting_structure": "a calculated one from the Materials Project"}, "values": {"sites": {"Fe1": {"Vzz_1e21_V_per_m2": 0.7, "asymmetry": 0.0}, "Fe2": {"Vzz_1e21_V_per_m2": -1.02, "asymmetry": 0.31}, "Fe3": {"Vzz_1e21_V_per_m2": 0.76, "asymmetry": 0.64}, "Fe4": {"Vzz_1e21_V_per_m2": 1.64, "asymmetry": 0.63}, "Co1": {"Vzz_1e21_V_per_m2": 0.0}, "Co2": {"Vzz_1e21_V_per_m2": 1.08, "asymmetry": 0.0, "Vzz_axis": "along c", "isotope": "59Co", "quadrupole_coupling_size_MHz": 11.0, "highest_NQR_line_MHz": 2.35}, "Co3": {"Vzz_1e21_V_per_m2": 1.16, "asymmetry": 0.0, "Vzz_axis": "along c", "isotope": "59Co", "quadrupole_coupling_size_MHz": 11.8, "highest_NQR_line_MHz": 2.52}}}, "ground_state": {"method": "r²SCAN", "program": "dft", "energy_above_hull_meV_per_atom": 7, "magnetic_order": "ferromagnetic"}, "notes_on_the_results": {"notes": ["By Löwdin's projections, Co2's d orbitals hold 7.78 electrons, and dxy + dx²−y² − (dxz + dyz)/2 − dz² is +0.02, with z along the axis of Vzz; Co3's d orbitals hold 7.78 electrons, and dxy + dx²−y² − (dxz + dyz)/2 − dz² is +0.01, with z along the axis of Vzz. These counts move charge from anions to cations, so they compare only between sites with like neighbours, and to about 0.03 electron. A positive imbalance makes Vzz more positive, but uneven p orbitals, which aren't counted, often outweigh it.", "At Co1, Vzz is under 0.005 in size, and is counted as zero.", "At Fe1, Fe2, Fe3 and Fe4, a coarser mesh of k-points may change the gradient by up to a quarter, or by 0.04 × 10²¹ V/m² where it is small."]}, "run_times": {"this_property": ["r²SCAN single point with electric field gradients, 2 runs (16 atoms, spin-polarised): 42 s (432 k-points) and 89 s (1,008 k-points) on 16 vCPUs (AMD EPYC).", "r²SCAN single point (16 atoms, 432 k-points, spin-polarised): 90 s on 16 vCPUs (AMD EPYC).", "Together these used 59 vCPU-minutes."]}}